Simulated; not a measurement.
{"formula": "Ti11Ni4Ga9", "space_group": "Cmmm", "property": "magnetic ground state among collinear orders", "method": {"name": "r²SCAN", "program": "dft", "known_error": "On metals with no moment on V to Ni or in an f shell in our tests, it told rightly whether a magnet has a net moment or is an antiferromagnet in 4 of 7, gave moments to 7 of 18 that have no magnetic order, and made weak magnets' moments several times too large. Its competing phases and elements may have used any of our builds. Put on one zero, their energies agreed within 0.13 meV per atom in nine of ten, but about one magnetic run in fifty ended in another state."}, "notes": ["The moments are spins alone, and a site's is that within a sphere whose radius is about 0.4 of its atom's shortest bond.", "A label such as Ti1 counts that element's sites, in the structure's order.", "The polarisation is averaged over about 0.1 eV.", "r²SCAN can give a metal moments that are too large, or that the real one lacks, and can choose the wrong order."], "caution": "Some of these results are doubtful; see the notes after them.", "structure": {"cell": {"a": 12.546, "b": 18.951, "c": 2.99}, "sites": [["Ti", "2a", 0, 0, 0], ["Ti", "4g", 0.3112, 0, 0], ["Ti", "4i", 0, 0.1573, 0], ["Ti", "4i", 0, 0.3763, 0], ["Ti", "8p", 0.2311, 0.1787, 0], ["Ni", "8q", 0.1542, 0.3991, 0.5], ["Ga", "2c", 0.5, 0, 0.5], ["Ga", "8q", 0.103, 0.2672, 0.5], ["Ga", "8q", 0.1467, 0.0719, 0.5]], "relaxed_in": "r²SCAN", "starting_structure": "a calculated one from the Alexandria database"}, "values": {"magnetic_order": "ferromagnetic", "kind_of_order_is_decided_in_this_method": false, "net_moment_μB_per_formula_unit": 4.1, "magnetisation_T": 0.13, "site_moments_μB": {"Ti1": 0.31, "Ti3": 0.49, "Ti4": -0.05, "Ti5": 0.5, "Ni": 0.04}, "spin_polarisation_at_fermi_level_percent": 17, "list_of_orders": [{"order": "parallel spins", "energy_meV_per_magnetic_atom": 0}, {"order": "parallel spins with other moments on Ti", "energy_meV_per_magnetic_atom": 1.5}, {"order": "spins opposed in half of the Ti5–Ti5 pairs at 2.74 Å, none of the Ti3–Ti3 pairs at 2.99 Å and half of the Ti3–Ti5 pairs at 4.59 Å (0.4 μB on only 6/7 of the Ti)", "energy_meV_per_magnetic_atom": 7.2}, {"order": "spins opposed in none of the Ti3–Ti3 pairs at 2.99 Å and all of the Ti3–Ti5 pairs at 4.59 Å (0.5 μB on only 4/7 of the Ti)", "energy_meV_per_magnetic_atom": 8.7}, {"order": "spins opposed in all of the Ti5–Ti5 pairs at 2.74 Å, none of the Ti1–Ti3 pairs at 2.98 Å, none of the Ti3–Ti3 pairs at 2.99 Å, all of the Ti3–Ti5 pairs at 4.59 Å and all of the Ti1–Ti5 pairs at 6.96 Å (0.3 μB on Ti)", "energy_meV_per_magnetic_atom": 17.7}]}, "ground_state": {"method": "r²SCAN", "program": "dft", "energy_above_hull_meV_per_atom": 32}, "notes_on_the_results": {"notes": ["By their coarse meshes of k-points, the list's energies can be several meV off.", "The magnetic order is undecided, since the lowest states are too close to rank with confidence. One of them has a net moment of 3.7 μB per formula unit, and the values are for another.", "This is the lowest state found from 18 collinear starts. The list's distances and energies, per magnetic atom, are from rougher runs with fewer k-points, on the structure relaxed from parallel spins. An order that turns over less often, as with two layers up and two down, or unevenly, as with one spin in four, lies closer to parallel spins, at +5.0 meV per magnetic atom with the full k-points, but isn't counted as the best other state. The list leaves out further states, from +10.9 up. The atoms that count as magnetic here are 7/11 of the Ti."]}}